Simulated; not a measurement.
{"formula": "Sr3GeO", "space_group": "Pnma", "property": "self-trapping of a carrier as a small polaron", "of": {"carrier": "hole"}, "method": {"name": "r²SCAN+rVV10 supercell at one k-point, searched from several distortions in PBEsol, with the carrier's self-interaction avoided by taking its energy from an orbital of the distorted, neutral cell and its forces from a run with a twentieth of it", "program": "VASP 6.6.1, with our DFT code for the permittivities", "known_error": "In 34 cases in oxides and halides, of which only three were free holes, it agreed with measurement on whether a carrier traps itself."}, "notes": ["A starting distortion around a single atom was calculated for Ge, Sr and O."], "caution": "The crystal's structure or ground state is in some doubt; see the notes after the results.", "structure": {"cell": {"a": 7.109, "b": 10.06, "c": 7.109}, "sites": [["Sr", "4c", 0.0073, 0.25, 0.0575], ["Sr", "8d", 0.2234, 0.0298, 0.7231], ["Ge", "4c", 0.4804, 0.25, -0.0045], ["O", "4a", 0, 0, 0]], "relaxed_in": "r²SCAN+rVV10", "starting_structure": "a measured one from the Crystallography Open Database"}, "values": {"trapping_energy_eV": 0.0}, "ground_state": {"method": "r²SCAN+rVV10", "program": "our DFT code", "energy_above_hull_meV_per_atom": 0, "magnetic_order": "none"}, "notes_on_the_results": {"notes": ["The supercell has 60 atoms, and its images lie 10.1 Å apart. In that cell, at one mean-value k-point, away from Γ, VASP relaxed four starting distortions with PBEsol, in which none bound the hole, and then the likeliest of them with r²SCAN+rVV10. In r²SCAN+rVV10, at that k-point, the undistorted cell's highest filled orbital is 69% on Ge and 30% on Sr, counting only what lies within spheres about the atoms.", "No self-trapped hole was found. From the likeliest starting structure it spread too far to count as localised in both functionals, even when the forces that it exerts on the atoms were artificially increased. So the trapping energy is given as 0. A large polaron, wider than the cell, isn't ruled out.", "The remaining notes are on the crystal's structure and ground state.", "At its size, the gap in r²SCAN+rVV10 is typically 20 to 40% too narrow, by our tests, and can be under half the real one."]}, "run_times": {"this_property": ["Our DFT code, r²SCAN single point, 2 runs (20 atoms): 15 s (24 k-points) and 24 s (72 k-points) on 4 vCPUs (AMD EPYC).", "Our DFT code, r²SCAN single point with band energies (20 atoms, 54 k-points, bands at 74 k-points): 22 s on 16 vCPUs (AMD EPYC).", "Our DFT code, r²SCAN single point with band energies (20 atoms, 54 k-points, bands at 5 k-points): 21 s on 4 vCPUs (AMD EPYC).", "Our DFT code, r²SCAN DFPT Γ-point phonons, permittivity and Born charges with their ground state (20 atoms, 72 k-points): 42 min on 16 vCPUs (AMD EPYC).", "Our DFT code, r²SCAN DFPT permittivity and Born charges with their ground state (20 atoms, 294 k-points, further k-points of its own for the field's response): 8.3 min on 16 vCPUs (AMD EPYC).", "pydefect, finite-size charge corrections: 3 s on 4 vCPUs (AMD EPYC)."]}}